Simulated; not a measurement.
{"series": "Responses to fields and strains: Hf0.5Zr0.5O2 with 2n Gd on cation sites and n anion vacancies, in a cell of 32 formula units, as a (111) film at -2% strain", "what_changes": "the number n", "about": "These values are gathered from the members' own records, and the series may have further members that aren't given here. A pair of members is compared in the methods that have both. The methods disagree on it if two put it in opposite orders, each by more than any stated margin, and it's otherwise too close to tell if one is within that margin. Signs are counted likewise. A percentage is null where the mean size is within the margin. Agreement between methods doesn't show that they're right.", "quantities": [{"quantity": "the polar phase's static permittivity normal to the film", "methods_and_checks": ["DFT, for one domain at 0 K, from structures that the learned potential PET-MAD proposed. Each functional has its own relaxations. Against measurements, the static permittivity of stress-free cells in r²SCAN+rVV10 had errors of −31 to +145% (8 values) in HfO2 and its alloys and −11 to +27% (6 values) in ZrO2 and its alloys."], "members": [{"member": "n = 0 (Hf16Zr16O64)", "r²SCAN+rVV10": 23.0, "r²SCAN": 23.8, "PBEsol": 24.4, "LDA": 22.9}, {"member": "n = 1 (Hf15Zr15Gd2O63)", "r²SCAN+rVV10": 23.0, "r²SCAN": 23.8, "PBEsol": 24.4, "LDA": 23.0}, {"member": "n = 2 (Hf14Zr14Gd4O62)", "r²SCAN+rVV10": 23.8, "r²SCAN": 24.5, "PBEsol": 25.2, "LDA": 24.0}], "agreement": {"margin": 0.2, "all methods": {"on_each_member's_sign": {"agree": 3, "disagree": 0}, "on_each_pair's_order": {"agree": 2, "disagree": 0, "too_close_to_tell": 1}}, "r²SCAN against r²SCAN+rVV10": {"on_each_member's_sign": {"agree": 3, "disagree": 0}, "on_each_pair's_order": {"agree": 2, "disagree": 0, "too_close_to_tell": 1}, "mean_difference": 0.767, "mean_absolute_difference_as_percent_of_the_mean_size": 3.3, "mean_absolute_difference_in_changes_between_members_as_percent_of_their_mean_size": 12.5}, "PBEsol against r²SCAN+rVV10": {"on_each_member's_sign": {"agree": 3, "disagree": 0}, "on_each_pair's_order": {"agree": 2, "disagree": 0, "too_close_to_tell": 1}, "mean_difference": 1.4, "mean_absolute_difference_as_percent_of_the_mean_size": 6.0, "mean_absolute_difference_in_changes_between_members_as_percent_of_their_mean_size": 0.0}, "LDA against r²SCAN+rVV10": {"on_each_member's_sign": {"agree": 3, "disagree": 0}, "on_each_pair's_order": {"agree": 2, "disagree": 0, "too_close_to_tell": 1}, "mean_difference": 0.0333, "mean_absolute_difference_as_percent_of_the_mean_size": 0.4, "mean_absolute_difference_in_changes_between_members_as_percent_of_their_mean_size": 37.5}}}, {"quantity": "the polar phase's e33, in C/m²", "methods_and_checks": ["DFT, for one domain at 0 K, from structures that the learned potential PET-MAD proposed. Each functional has its own relaxations. Signs are for an axis along the polarisation, as counted from the fluorite structure. This quantity wasn't checked against measurements in HfO2 or ZrO2."], "members": [{"member": "n = 0 (Hf16Zr16O64)", "r²SCAN+rVV10": -1.94, "r²SCAN": -1.72, "PBEsol": -1.85, "LDA": -2.11}, {"member": "n = 1 (Hf15Zr15Gd2O63)", "r²SCAN+rVV10": -1.92, "r²SCAN": -1.63, "PBEsol": -1.78, "LDA": -2.13}, {"member": "n = 2 (Hf14Zr14Gd4O62)", "r²SCAN": -0.98, "PBEsol": -1.1, "LDA": -1.35}]}, {"quantity": "the polar phase's d33 with its plane clamped, in pm/V", "methods_and_checks": ["DFT, for one domain at 0 K, from structures that the learned potential PET-MAD proposed. Each functional has its own relaxations. Signs are for an axis along the polarisation, as counted from the fluorite structure. This quantity wasn't checked against measurements in HfO2 or ZrO2."], "members": [{"member": "n = 0 (Hf16Zr16O64)", "r²SCAN+rVV10": -3.1, "r²SCAN": -3.34, "PBEsol": -3.06, "LDA": -2.74}, {"member": "n = 1 (Hf15Zr15Gd2O63)", "r²SCAN+rVV10": -3.91, "r²SCAN": -4.13, "PBEsol": -3.72, "LDA": -3.39}, {"member": "n = 2 (Hf14Zr14Gd4O62)", "r²SCAN": -2.94, "PBEsol": -2.67, "LDA": -2.3}]}, {"quantity": "the tetragonal phase's static permittivity normal to the film, with its fourfold axis at about 55° to the film's normal", "methods_and_checks": ["DFT, for one domain at 0 K, from structures that the learned potential PET-MAD proposed. Each functional has its own relaxations. Against measurements, the static permittivity of stress-free cells in r²SCAN+rVV10 had errors of −31 to +145% (8 values) in HfO2 and its alloys and −11 to +27% (6 values) in ZrO2 and its alloys."], "members": [{"member": "n = 0 (Hf16Zr16O64)", "note": "In every method the tetragonal cell has distorted with the cell's own period, and only 0% of the Hf and Zr that could have eight bonds keep them. That can halve its permittivity.", "r²SCAN+rVV10": 19.4, "r²SCAN": 19.0, "PBEsol": 19.4, "LDA": 20.4}, {"member": "n = 1 (Hf15Zr15Gd2O63)", "note": "In every method the tetragonal cell has distorted with the cell's own period, and only 30 to 50% of the Hf and Zr that could have eight bonds keep them. That can halve its permittivity.", "r²SCAN+rVV10": 31.0, "r²SCAN": 30.2, "PBEsol": 31.6, "LDA": 36.0}, {"member": "n = 2 (Hf14Zr14Gd4O62)", "note": "In r²SCAN+rVV10 it's nearer to the cubic phase than to the tetragonal one. In every method the tetragonal cell has distorted with the cell's own period, and only 52 to 62% of the Hf and Zr that could have eight bonds keep them. That can halve its permittivity.", "r²SCAN+rVV10": 30.5, "r²SCAN": 32.4, "PBEsol": 32.4, "LDA": 29.4}], "agreement": {"margin": 0.3, "all methods": {"on_each_member's_sign": {"agree": 3, "disagree": 0}, "on_each_pair's_order": {"agree": 2, "disagree": 1}}, "r²SCAN against r²SCAN+rVV10": {"on_each_member's_sign": {"agree": 3, "disagree": 0}, "on_each_pair's_order": {"agree": 2, "disagree": 1}, "mean_difference": 0.233, "mean_absolute_difference_as_percent_of_the_mean_size": 3.8, "mean_absolute_difference_in_changes_between_members_as_percent_of_their_mean_size": 23.3}, "PBEsol against r²SCAN+rVV10": {"on_each_member's_sign": {"agree": 3, "disagree": 0}, "on_each_pair's_order": {"agree": 2, "disagree": 1}, "mean_difference": 0.833, "mean_absolute_difference_as_percent_of_the_mean_size": 3.1, "mean_absolute_difference_in_changes_between_members_as_percent_of_their_mean_size": 16.4}, "LDA against r²SCAN+rVV10": {"on_each_member's_sign": {"agree": 3, "disagree": 0}, "on_each_pair's_order": {"agree": 3, "disagree": 0}, "mean_difference": 1.63, "mean_absolute_difference_as_percent_of_the_mean_size": 8.8, "mean_absolute_difference_in_changes_between_members_as_percent_of_their_mean_size": 52.6}}}]}